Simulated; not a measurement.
{"formula": "Cs2KAlAs2", "space_group": "Ibam", "property": "band gap", "method": {"name": "HSE06, without phonons or spin–orbit coupling, but for the values that name the coupling", "program": "dft", "known_error": "In our tests on 150 semiconductors to which it gave 1 to 4 eV, HSE06 missed the measured gap by 0.3 eV on average, and was up to about 1 eV too narrow in ionic ones."}, "notes": ["HSE06's band edges were sought on its k-mesh, at points where the ground state's bands lie at or near their edges, and where its own levels pointed to a narrower gap. So a place that symmetry doesn't fix is usually taken from those bands, and is only rough.", "Coordinates of k are in the reciprocal axes of the conventional cell."], "values": {"band_gap_eV": 1.57, "gap_type": "indirect, but nearly direct", "valence_top_at": "near k = (0, 0.37, 0)", "conduction_bottom_at": "Γ", "least_direct_gap_eV": 1.58, "least_direct_gap_at": "Γ", "band_gap_with_spin_orbit_eV": 1.57}, "structure": {"cell": {"a": 7.573, "b": 15.84, "c": 6.726}, "sites": [["Cs", "8j", 0.2486, 0.3235, 0], ["K", "4a", 0, 0, 0.25], ["Al", "4b", 0.5, 0, 0.25], ["As", "8j", 0.1787, 0.5852, 0]], "relaxed_in": "r²SCAN+rVV10", "starting_structure": "a calculated one from the Alexandria database"}, "ground_state": {"method": "r²SCAN+rVV10", "program": "dft", "energy_above_hull_meV_per_atom": 0, "band_gap_eV": 1.25, "magnetic_order": "none"}, "notes_on_the_results": {"notes": ["At their nearest, the two edges' k-points lie 0.15 Å⁻¹ apart.", "Spin–orbit coupling doesn't change the gap in r²SCAN on this structure, and so is taken not to change HSE06's."]}, "run_times": {"this_property": ["HSE06 single point with band energies (12 atoms, 48 k-points, bands at 6 k-points): 33 s on 16 vCPUs (Intel Xeon).", "r²SCAN single point, 2 runs (12 atoms): 6 s (32 k-points) and 9 s (96 k-points) on 4 vCPUs (AMD EPYC).", "r²SCAN single point with band energies, 2 runs (12 atoms, 32 k-points): 7 s (bands at 11 k-points) and 9 s (bands at 30 k-points) on 4 vCPUs (AMD EPYC).", "r²SCAN+SOC single point with band energies (12 atoms, 32 k-points, with a search for the band edges over many further k-points): 47 s on 16 vCPUs (Intel Xeon).", "Together these used 23 vCPU-minutes.", "Of these, the runs added for a study of the band edges with spin–orbit coupling (methods run: r²SCAN, r²SCAN+SOC) used 15 vCPU-minutes.", "A calculation may also rest on runs that weren't added for it."]}}